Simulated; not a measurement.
{"formula": "CuMn4InSe8", "space_group": "F-43m", "property": "electric field gradients and quadrupole couplings", "method": {"name": "r²SCAN", "program": "dft", "known_error": "In our tests on 74 crystals, none a known magnet or with a U, 83 quadrupole couplings lay typically 10% from the measured ones, but small ones can be far off, and in four salts with nearly degenerate d orbitals Fe's Mössbauer splittings were mostly 1.6 to 3 times too large."}, "notes": ["The gradients are for atoms at rest. Vzz is the tensor's principal value of largest size. A coupling is the size of eQVzz/h, for the isotope's tabulated quadrupole moment Q (Stone, IAEA, INDC(NDS)-0833, 2021). A site's number counts its element's sites in the structure's order.", "Spin–orbit coupling is left out, which can move the gradients at and beside In. In our tests it moved some heavy elements' by next to nothing, and Bi's in Bi₂Se₃ by over half.", "The gradients are those of the magnetic state, whose order, uneven filling of the orbitals or slight distortion can give a site a gradient or an asymmetry that the structure's symmetry forbids. Where it makes a site's atoms differ, the largest is given. An NQR line leaves out the hyperfine field of that order, which would split it.", "The remaining notes are on the crystal's structure and ground state.", "Without a U, r²SCAN can turn an insulating sulfide or selenide with moments into a metal, as r²SCAN did GaV₄S₈ in our tests, though most such metals had no gap in HSE06 either.", "r²SCAN can give a metal moments that are too large, or that the real one lacks, and can choose the wrong order."], "caution": "Some of these results are doubtful; see the notes after them.", "structure": {"cell": {"a": 10.756}, "sites": [["Cu", "4a", 0, 0, 0], ["In", "4c", 0.25, 0.25, 0.25], ["Mn", "16e", 0.6301, 0.6301, 0.6301], ["Se", "16e", 0.3881, 0.3881, 0.3881], ["Se", "16e", 0.8698, 0.8698, 0.8698]], "relaxed_in": "r²SCAN", "starting_structure": "a guess, made by putting other elements into a known structure and scaling its cell"}, "values": {"sites": {"Cu": {"Vzz_1e21_V_per_m2": 0.0}, "In": {"Vzz_1e21_V_per_m2": 0.0}, "Mn": {"Vzz_1e21_V_per_m2": 0.09, "asymmetry": 0.0, "Vzz_axis": "along ⟨111⟩", "isotope": "55Mn", "quadrupole_coupling_size_MHz": 0.727, "highest_NQR_line_MHz": 0.218}, "Se1": {"Vzz_1e21_V_per_m2": 11.5, "asymmetry": 0.0}, "Se2": {"Vzz_1e21_V_per_m2": 4.75, "asymmetry": 0.0}}}, "ground_state": {"method": "r²SCAN", "program": "dft", "energy_above_hull_meV_per_atom": 21, "magnetic_order": "ferromagnetic"}, "notes_on_the_results": {"notes": ["At Mn, a coarser mesh of k-points changes the gradient by 6%.", "Among the atoms of Mn, Vzz lies along 4 different directions.", "By Löwdin's projections, Mn's d orbitals hold 5.34 electrons, and dxy + dx²−y² − (dxz + dyz)/2 − dz² is +0.01, with z along the axis of Vzz. These counts move charge from anions to cations, so they compare only between sites with like neighbours, and to about 0.03 electron. A positive imbalance makes Vzz more positive, but uneven p orbitals, which aren't counted, often outweigh it.", "At Se1 and Se2, a coarser mesh of k-points may change the gradient by up to a quarter, or by 0.04 × 10²¹ V/m² where it is small.", "The remaining notes are on the crystal's structure and ground state.", "The Mn ions lie on a symmetry axis and, by a rough count from the net moment, may have their d level partly filled, and no run started from a Jahn–Teller distortion that alternates from ion to ion. So r²SCAN could have missed a gap that needs such a distortion, or an order of the orbitals or charges."]}, "run_times": {"this_property": ["r²SCAN single point with electric field gradients, 2 runs (14 atoms, spin-polarised): 37 s (7×7×7 k-mesh) and 1.8 min (9×9×9 k-mesh) on 16 vCPUs.", "r²SCAN single point (14 atoms, 7×7×7 k-mesh, spin-polarised): 47 s on 16 vCPUs (AMD EPYC).", "Together these used 50 vCPU-minutes."]}}